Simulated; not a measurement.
{"material": "amorphous SiO₂/largely crystalline HfO₂ with an oxide layer of 75% Pb and 25% Sm", "family": "dipole layers between amorphous silica and largely crystalline hafnia", "design": {"dopant": "Pb", "codopant": "Sm", "share": 25}, "added_cations_1e14_per_cm2": {"Pb": 5.44, "Sm": 1.81}, "method": "Learned potentials made this structure. NEP89 quenched the two films, and PET-MAD relaxed them, and then, with every mass set to 25 u, melted the middle of the stack at 5000 K, held it at 3200 K for 4.5 ps, cooled it to 1400 K in 9 ps and then to 100 K, and relaxed it. r²SCAN in our DFT code at 500 eV (PAW, Γ point, dipole correction) then relaxed it for up to 12 steps, towards 0.12 eV/Å. Atoms tagged 0 stayed where the potentials put them, and those tagged 2 moved as one body. The undoped stacks' and crystalline oxides' values were calculated beforehand in our DFT code, with the same PAW files. A threshold shift is the vacuum step of a blank, which is the same stack with a layer of HfO₂, less this stack's. The learned potential is poor for open 4f shells, so it melted Y in place of Sm, and only the DFT relaxation tells the two apart. There Sm is trivalent, with its 4f electrons held in the core, so their levels are left out of the gap.", "check_against_measurements": "This method missed its check: for six elements, differences between mean shifts were 0.32 V off, where 0.25 was allowed and predicting no change gives 0.44. That supports a large change's direction, and not its size. The other quantities are unchecked. No measured shift was compared for Pb. No measured shift was compared for Sm.", "limits": "There is no silicon channel, gate metal or fixed charge, and the layer was put at the interface by hand. The potentials have no explicit long-range electrostatics. PET-MAD's energies favour large dipoles more than r²SCAN's do, so it probably exaggerates differences between layers. The slab's free faces can set its gap. The melt's height is fixed by an assumed volume for each oxide, which the added thickness mostly repeats.", "note": "This is one small glass. Its step scatters from glass to glass by 0.6 to 1.2 V, depending on the layer, so only the mean of many is a prediction. A state's shares are as our DFT code divides it among the atoms, and another division would give other shares.", "caution": "Some of these results are doubtful; see the notes after them.", "zero_of_the_shifts": "The blank only adds HfO₂ to HfO₂, which should shift nothing, yet its vacuum step lies 0.26 ± 0.05 V from that of the stack with no layer, for an unknown cause. So the zero of these shifts is unsure by about that much, and those from the blank were mostly more negative than the measured ones.", "threshold_shift_of_all_cells_V": {"mean": -0.701, "standard_error": 0.072, "cells": 126, "mean_from_the_stack_with_no_layer": -0.436}, "r2SCAN": {"vacuum_step_hafnia_less_silica_eV": -0.918, "slab_gap_eV": 3.282, "highest_filled_state_shares": {"O": 0.95, "Si": 0.04, "Hf": 0.0, "Pb": 0.0, "Sm": 0.0}, "lowest_empty_state_shares": {"O": 0.36, "Si": 0.0, "Hf": 0.06, "Pb": 0.58, "Sm": 0.0}, "threshold_shift_V": -0.477, "largest_force_left_eV_per_angstrom": 0.108, "dopants": {"Pb": {"effective_coordination_number": 3.55, "oxygen_bond_angstrom": 2.393, "share_of_its_oxygens_on_Si": 0.45, "share_of_its_oxygens_on_Hf": 0.77}, "Sm": {"effective_coordination_number": 5.56, "oxygen_bond_angstrom": 2.304, "share_of_its_oxygens_on_Si": 0.33, "share_of_its_oxygens_on_Hf": 0.67}}, "Si_O_Si_bridges": 41, "oxygens_on_one_Si": 14, "O_O_bonds": 0}, "structure_from_the_learned_potentials": {"cell_angstrom": [10.5, 10.5, 30.0], "elements": "O O Si O Si O O O O O Si Si O O O O O O O Si O O Si O O O O O Si O O O O Si O Si O Si O O Si O O O Si O O O Si O Si Si Si Si Si O O O O O O O O O Si Si Si Si O Si O Si O O O Hf O O O O O O O Hf Hf O O O O O Hf Hf O O O O O O Hf Hf O O Hf O Hf O O Hf Hf O Hf Hf O O Hf O Hf O O Hf O O O O O O Hf O Hf O O Hf O O O Hf O Hf Hf O O Hf Hf O O O Pb O O Sm Pb O Pb O O Sm Pb O O Pb Pb", "tags": "11101100100001111100010011001010101110101001101101000000001100000111111121221212111222211121221111211111122112211222122221212222112211121122211211111111111111111", "positions_angstrom": [[1.963, 4.413, 13.807], [10.146, 3.924, 9.189], [1.911, 0.743, 9.633], [2.556, 7.418, 8.857], [0.5, 0.726, 14.509], [1.693, 1.824, 14.382], [2.048, 0.667, 8.03], [3.734, 3.728, 6.096], [1.463, 9.67, 9.972], [0.396, 8.59, 7.812], [4.088, 7.032, 8.507], [5.14, 9.681, 6.978], [4.251, 5.845, 7.419], [0.891, 9.9, 13.647], [4.677, 10.463, 11.823], [8.638, 8.542, 16.656], [0.347, 7.173, 10.191], [1.463, 6.465, 12.396], [7.866, 5.01, 7.707], [4.957, 4.532, 6.781], [5.914, 10.472, 8.179], [8.165, 0.056, 9.571], [1.022, 4.642, 8.67], [4.654, 8.32, 7.717], [6.243, 1.612, 10.51], [6.343, 8.926, 10.34], [7.579, 8.41, 8.008], [7.849, 2.363, 8.447], [10.255, 3.067, 10.555], [9.134, 9.117, 5.936], [0.016, 4.412, 11.545], [1.551, 3.405, 7.758], [7.143, 4.158, 10.071], [1.189, 8.236, 9.16], [4.836, 8.008, 12.246], [0.829, 5.813, 11.053], [6.407, 5.955, 12.01], [7.139, 3.821, 8.527], [3.889, 5.546, 12.22], [9.204, 5.132, 5.564], [2.674, 5.767, 13.269], [6.347, 9.361, 5.902], [3.873, 10.435, 6.304], [1.863, 5.122, 9.95], [5.779, 9.27, 11.85], [7.524, 7.031, 5.821], [6.94, 9.721, 12.836], [0.878, 1.849, 10.326], [2.306, 0.413, 6.446], [3.413, 1.229, 10.046], [7.704, 5.474, 6.159], [7.001, 9.549, 9.002], [0.225, 5.644, 5.952], [2.143, 3.384, 6.216], [7.676, 8.526, 6.382], [5.615, 3.677, 7.998], [6.231, 4.824, 5.752], [2.024, 1.841, 5.713], [4.771, 6.626, 9.919], [8.879, 2.235, 10.924], [0.423, 7.21, 5.496], [0.58, 5.734, 7.546], [1.295, 9.807, 5.781], [1.266, 4.502, 5.387], [0.193, 8.676, 6.221], [5.027, 6.553, 11.544], [8.052, 7.674, 15.403], [7.765, 1.613, 9.865], [9.086, 8.001, 14.173], [2.358, 3.226, 14.841], [4.525, 2.558, 12.118], [4.668, 1.379, 11.05], [9.279, 6.785, 22.778], [7.05, 3.462, 16.676], [7.529, 9.538, 24.552], [5.782, 8.249, 24.172], [9.751, 9.66, 19.001], [2.283, 4.265, 22.588], [8.182, 6.125, 15.938], [4.033, 1.855, 24.61], [3.983, 3.237, 14.942], [5.786, 10.291, 18.563], [6.974, 2.797, 13.769], [9.285, 3.007, 24.176], [0.53, 0.421, 23.077], [5.787, 4.257, 22.591], [0.535, 1.855, 24.605], [8.795, 5.048, 18.503], [0.715, 0.136, 20.963], [7.324, 3.113, 20.118], [9.28, 8.25, 24.17], [4.578, 7.526, 15.646], [4.026, 9.54, 24.546], [7.53, 7.098, 24.598], [4.047, 0.411, 20.951], [1.874, 7.743, 19.732], [4.065, 5.482, 20.885], [5.136, 3.551, 18.768], [7.531, 5.666, 23.072], [9.386, 0.755, 20.238], [7.584, 5.565, 21.01], [2.041, 3.608, 16.396], [5.632, 9.85, 20.511], [2.588, 10.348, 18.562], [9.193, 10.357, 17.19], [4.028, 7.1, 24.598], [4.031, 4.295, 24.544], [2.39, 9.595, 20.37], [8.26, 2.429, 15.178], [0.526, 9.541, 24.542], [4.029, 5.668, 23.072], [4.033, 3.868, 17.046], [5.884, 6.082, 18.95], [7.535, 1.853, 24.613], [4.031, 0.421, 23.084], [0.532, 4.296, 24.539], [7.024, 5.308, 17.332], [5.785, 9.508, 22.593], [2.282, 6.788, 22.774], [5.785, 3.004, 24.178], [2.284, 1.536, 22.79], [4.306, 8.404, 20.345], [5.78, 6.782, 22.782], [7.499, 0.239, 20.908], [2.278, 9.511, 22.588], [9.283, 4.26, 22.588], [2.284, 3.007, 24.174], [5.784, 1.532, 22.796], [4.11, 10.248, 17.368], [3.972, 9.461, 15.534], [9.282, 1.536, 22.792], [7.532, 0.419, 23.085], [0.366, 5.322, 20.821], [5.126, 5.511, 16.388], [9.534, 1.204, 14.006], [2.28, 8.252, 24.167], [4.16, 7.943, 17.564], [5.883, 4.599, 20.391], [0.53, 5.67, 23.066], [7.535, 4.294, 24.546], [9.275, 9.511, 22.591], [9.055, 4.215, 20.37], [3.768, 6.739, 19.194], [0.531, 7.1, 24.594], [6.461, 7.893, 15.212], [8.748, 1.391, 18.462], [9.104, 9.567, 12.42], [10.243, 2.617, 20.31], [4.528, 1.684, 17.023], [6.356, 3.85, 11.977], [0.083, 5.063, 16.777], [2.976, 5.167, 18.256], [10.097, 7.45, 19.931], [3.077, 6.739, 14.497], [0.325, 0.147, 16.06], [6.603, 1.922, 18.208], [0.807, 8.248, 15.043], [7.659, 0.828, 16.233], [9.79, 3.489, 15.68], [1.978, 3.692, 20.364], [5.116, 1.338, 14.25]]}, "structure_after_r2SCAN": {"cell_angstrom": [10.5, 10.5, 30.0], "elements": "O O Si O Si O O O O O Si Si O O O O O O O Si O O Si O O O O O Si O O O O Si O Si O Si O O Si O O O Si O O O Si O Si Si Si Si Si O O O O O O O O O Si Si Si Si O Si O Si O O O Hf O O O O O O O Hf Hf O O O O O Hf Hf O O O O O O Hf Hf O O Hf O Hf O O Hf Hf O Hf Hf O O Hf O Hf O O Hf O O O O O O Hf O Hf O O Hf O O O Hf O Hf Hf O O Hf Hf O O O Pb O O Sm Pb O Pb O O Sm Pb O O Pb Pb", "tags": "11101100100001111100010011001010101110101001101101000000001100000111111121221212111222211121221111211111122112211222122221212222112211121122211211111111111111111", "positions_angstrom": [[2.312, 4.182, 13.709], [10.155, 3.937, 9.212], [1.931, 0.726, 9.638], [2.556, 7.418, 8.857], [0.95, 0.498, 14.315], [2.143, 1.603, 14.287], [2.048, 0.667, 8.03], [3.734, 3.728, 6.096], [1.449, 9.666, 9.967], [0.396, 8.59, 7.812], [4.088, 7.032, 8.507], [5.14, 9.681, 6.978], [4.251, 5.845, 7.419], [1.327, 9.706, 13.409], [4.767, 10.402, 11.868], [8.969, 8.342, 16.678], [0.427, 7.16, 10.267], [1.741, 6.317, 12.397], [7.866, 5.01, 7.707], [4.957, 4.532, 6.781], [5.914, 10.472, 8.179], [8.169, 0.055, 9.564], [1.022, 4.642, 8.67], [4.654, 8.32, 7.717], [6.259, 1.571, 10.512], [6.36, 8.893, 10.321], [7.579, 8.41, 8.008], [7.849, 2.363, 8.447], [10.296, 3.061, 10.565], [9.134, 9.117, 5.936], [0.11, 4.397, 11.563], [1.551, 3.405, 7.758], [7.129, 4.117, 10.08], [1.189, 8.236, 9.16], [4.905, 7.94, 12.235], [0.956, 5.78, 11.075], [6.629, 6.045, 11.93], [7.139, 3.821, 8.527], [4.177, 5.374, 12.114], [9.204, 5.132, 5.564], [2.98, 5.558, 13.2], [6.347, 9.361, 5.902], [3.873, 10.435, 6.304], [1.922, 5.096, 9.919], [5.859, 9.203, 11.852], [7.524, 7.031, 5.821], [7.058, 9.62, 12.811], [0.922, 1.857, 10.317], [2.306, 0.413, 6.446], [3.439, 1.141, 10.092], [7.704, 5.474, 6.159], [7.001, 9.549, 9.002], [0.225, 5.644, 5.952], [2.143, 3.384, 6.216], [7.676, 8.526, 6.382], [5.615, 3.677, 7.998], [6.231, 4.824, 5.752], [2.024, 1.841, 5.713], [4.832, 6.628, 9.88], [8.916, 2.234, 10.911], [0.423, 7.21, 5.496], [0.58, 5.734, 7.546], [1.295, 9.807, 5.781], [1.266, 4.502, 5.387], [0.193, 8.676, 6.221], [5.204, 6.537, 11.47], [8.426, 7.502, 15.397], [7.778, 1.616, 9.87], [9.413, 7.904, 14.152], [2.762, 3.024, 14.761], [4.569, 2.461, 12.184], [4.702, 1.317, 11.088], [9.908, 6.438, 22.716], [7.558, 3.221, 16.516], [8.158, 9.19, 24.49], [6.41, 7.902, 24.11], [10.348, 9.362, 18.894], [2.912, 3.918, 22.526], [8.585, 5.941, 15.893], [4.662, 1.508, 24.549], [4.394, 3.089, 14.87], [6.271, 9.99, 18.492], [7.323, 2.544, 13.678], [9.914, 2.659, 24.114], [1.159, 0.074, 23.016], [6.416, 3.91, 22.53], [1.164, 1.508, 24.543], [9.288, 4.683, 18.4], [1.321, -0.209, 20.903], [7.899, 2.818, 20.12], [9.908, 7.902, 24.109], [4.975, 7.278, 15.596], [4.655, 9.192, 24.484], [8.159, 6.75, 24.537], [4.692, 0.071, 20.888], [2.468, 7.448, 19.687], [4.67, 5.151, 20.821], [5.824, 3.453, 18.587], [8.159, 5.319, 23.01], [10.008, 0.429, 20.167], [8.215, 5.284, 20.941], [2.456, 3.391, 16.32], [6.26, 9.483, 20.439], [3.102, 10.073, 18.542], [9.746, 10.103, 17.103], [4.657, 6.752, 24.536], [4.66, 3.947, 24.482], [3.014, 9.289, 20.344], [8.699, 2.231, 15.03], [1.155, 9.193, 24.481], [4.658, 5.321, 23.01], [4.493, 3.625, 16.97], [6.471, 5.898, 18.925], [8.164, 1.506, 24.551], [4.66, 0.074, 23.022], [1.161, 3.949, 24.478], [7.477, 5.036, 17.279], [6.414, 9.16, 22.532], [2.91, 6.44, 22.712], [6.414, 2.656, 24.117], [2.912, 1.188, 22.728], [4.894, 8.066, 20.322], [6.409, 6.434, 22.72], [8.113, -0.106, 20.821], [2.907, 9.164, 22.526], [9.912, 3.913, 22.527], [2.913, 2.66, 24.112], [6.413, 1.185, 22.735], [4.584, 9.988, 17.326], [4.349, 9.201, 15.497], [9.91, 1.189, 22.73], [8.161, 0.071, 23.023], [0.963, 5.0, 20.728], [5.577, 5.279, 16.338], [9.972, 0.991, 13.837], [2.909, 7.904, 24.106], [4.644, 7.681, 17.522], [6.511, 4.356, 20.337], [1.159, 5.323, 23.004], [8.164, 3.946, 24.485], [9.904, 9.164, 22.53], [9.655, 3.904, 20.291], [4.341, 6.449, 19.15], [1.16, 6.753, 24.532], [6.838, 7.696, 15.159], [9.372, 1.109, 18.402], [9.257, 9.482, 12.411], [10.836, 2.3, 20.244], [4.95, 1.454, 16.985], [6.395, 3.847, 12.089], [0.483, 4.841, 16.658], [3.484, 4.862, 18.251], [10.704, 7.177, 19.856], [3.469, 6.459, 14.447], [0.788, -0.132, 15.85], [7.169, 1.642, 18.148], [1.232, 8.046, 14.785], [8.244, 0.62, 16.144], [10.234, 3.336, 15.419], [2.574, 3.382, 20.276], [5.487, 1.096, 14.232]]}, "notes_on_the_results": {"known_limit": "Where our DFT code holds a lanthanide's 4f shell in the core, it uses pslibrary's PAW files with an added f projector. That projector was set by agreement with VASP, so a repeat in VASP isn't wholly independent. "}, "run_times": ["melt and quench of 2 cells with the learned potential PET-MAD, 64 runs (161 atoms): 2,015 to 6,331 s each on 4 vCPUs (AMD EPYC, Intel Xeon).", "r²SCAN relaxation in our DFT code, 127 runs (161 atoms): 126 to 974 s each on 16 vCPUs (AMD EPYC, Intel Xeon).", "HSE06 single point in our DFT code, 4 runs (161 atoms): 677 to 1,255 s each on 16 vCPUs (AMD EPYC, Intel Xeon)."]}